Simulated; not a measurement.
{"material": "amorphous SiO₂/largely crystalline HfO₂ with an oxide layer of 75% V and 25% Ge", "family": "dipole layers between amorphous silica and largely crystalline hafnia", "design": {"dopant": "Ge", "codopant": "V", "share": 75}, "added_cations_1e14_per_cm2": {"Ge": 1.81, "V": 5.44}, "method": "Learned potentials made this structure. NEP89 quenched the two films, and PET-MAD relaxed them, and then, with every mass set to 25 u, melted the middle of the stack at 5000 K, held it at 3200 K for 4.5 ps, cooled it to 1400 K in 9 ps and then to 100 K, and relaxed it. r²SCAN at 500 eV (PAW, Γ point, dipole correction) then relaxed it for up to 12 steps, towards 0.12 eV/Å. Atoms tagged 0 stayed where the potentials put them, and those tagged 2 moved as one body. The undoped stacks' and crystalline oxides' values were calculated beforehand in the DFT code, with the same PAW files. A threshold shift is the vacuum step of a blank, which is the same stack with a layer of HfO₂, less this stack's.", "check_against_measurements": "This method missed its check: for six elements, differences between mean shifts were 0.32 V off, where 0.25 was allowed and predicting no change gives 0.44. That supports a large change's direction, and not its size. The other quantities are unchecked. No measured shift was compared for Ge. No measured shift was compared for V.", "limits": "There is no silicon channel, gate metal or fixed charge, and the layer was put at the interface by hand. The potentials have no explicit long-range electrostatics. PET-MAD's energies favour large dipoles more than r²SCAN's do, so it probably exaggerates differences between layers. The slab's free faces can set its gap. The melt's height is fixed by an assumed volume for each oxide, which the added thickness mostly repeats.", "note": "This is one small glass. Its step scatters from glass to glass by 0.6 to 1.2 V, depending on the layer, so only the mean of many is a prediction. A state's shares are as the DFT code divides it among the atoms, and another division would give other shares.", "zero_of_the_shifts": "The blank only adds HfO₂ to HfO₂, which should shift nothing, yet its vacuum step lies 0.26 ± 0.05 V from that of the stack with no layer, for an unknown cause. So the zero of these shifts is unsure by about that much, and those from the blank were mostly more negative than the measured ones.", "threshold_shift_of_all_cells_V": {"mean": -0.283, "standard_error": 0.065, "cells": 126, "mean_from_the_stack_with_no_layer": -0.012}, "r2SCAN": {"vacuum_step_hafnia_less_silica_eV": -0.946, "slab_gap_eV": 2.3, "highest_filled_state_shares": {"O": 0.95, "Si": 0.0, "Hf": 0.04, "V": 0.01, "Ge": 0.0}, "lowest_empty_state_shares": {"O": 0.29, "Si": 0.02, "Hf": 0.01, "V": 0.68, "Ge": 0.0}, "threshold_shift_V": -0.694, "largest_force_left_eV_per_angstrom": 0.115, "dopants": {"Ge": {"effective_coordination_number": 3.99, "oxygen_bond_angstrom": 1.747, "share_of_its_oxygens_on_Si": 0.38, "share_of_its_oxygens_on_Hf": 0.5}, "V": {"effective_coordination_number": 3.86, "oxygen_bond_angstrom": 1.721, "share_of_its_oxygens_on_Si": 0.26, "share_of_its_oxygens_on_Hf": 0.52}}, "Si_O_Si_bridges": 42, "oxygens_on_one_Si": 12, "O_O_bonds": 0}, "HSE06_on_that_structure": {"vacuum_step_hafnia_less_silica_eV": -1.054, "slab_gap_eV": 3.483}, "structure_from_the_learned_potentials": {"cell_angstrom": [10.5, 10.5, 30.0], "elements": "O O Si O Si O Si O O O O Si O Si O O Si O O O O O O Si O O O O Si O O O Si Si Si O O Si O O Si O Si O O Si Si O O Si O Si Si O Si Si O O O O O O O O O O O Si O O Si Si O O Hf Hf O O O Hf Hf O O O O Hf Hf O Hf O Hf Hf O O O O O O O Hf Hf O O O O O O O O O Hf Hf O O O Hf Hf O O Hf O Hf O O O O Hf O Hf Hf O Hf Hf O O O O O Hf O Hf O O O V O Ge O O O O V O O O O O V O Ge O O V O O O O V V O O", "tags": "000011001110110101010000001100001000010110110011101011110100011001001010111221221112122122212111212211112111122112121222212221112221122212121221111111111111111111111111111", "positions_angstrom": [[2.664, 7.051, 7.574], [5.564, 3.476, 8.046], [6.219, 0.589, 7.076], [2.446, 10.055, 8.986], [3.479, 3.076, 11.893], [7.272, 10.051, 10.215], [6.163, 3.412, 6.545], [1.375, 8.033, 5.542], [9.599, 0.91, 15.977], [6.699, 6.368, 10.02], [9.82, 10.474, 9.486], [8.824, 4.387, 7.363], [5.208, 5.633, 12.114], [3.389, 0.167, 12.482], [7.292, 1.156, 8.188], [0.769, 5.679, 10.679], [5.41, 6.345, 6.052], [4.146, 6.975, 9.997], [6.736, 7.254, 5.742], [2.182, 9.584, 12.505], [0.376, 8.959, 7.793], [8.032, 5.595, 8.043], [9.531, 3.603, 8.604], [0.558, 3.048, 8.626], [3.46, 4.846, 8.624], [6.916, 9.828, 6.341], [7.038, 10.159, 12.931], [3.853, 8.656, 19.378], [0.179, 8.973, 6.195], [4.008, 6.889, 5.358], [3.392, 2.081, 8.646], [5.607, 4.732, 5.728], [0.838, 4.169, 11.285], [7.649, 8.38, 6.533], [3.836, 6.4, 8.501], [9.908, 4.815, 6.223], [5.872, 1.86, 6.079], [0.951, 8.785, 13.258], [5.21, 6.528, 7.65], [0.939, 8.399, 10.175], [8.596, 2.756, 11.963], [7.77, 8.082, 8.144], [5.449, 6.702, 10.955], [9.172, 7.073, 10.142], [9.162, 8.438, 5.896], [3.307, 0.58, 8.024], [7.952, 6.796, 9.115], [8.647, 1.848, 13.287], [9.932, 3.725, 11.937], [0.934, 4.253, 6.117], [2.204, 4.067, 12.152], [4.21, 3.451, 8.91], [8.285, 0.667, 9.518], [4.619, 10.33, 11.415], [0.778, 9.639, 9.162], [4.89, 0.83, 15.211], [0.987, 2.714, 5.496], [4.343, 3.388, 10.534], [1.383, 4.032, 7.647], [1.86, 5.415, 5.484], [4.829, 0.07, 7.772], [1.124, 3.07, 10.102], [8.47, 1.876, 10.572], [2.594, 0.757, 6.568], [7.766, 3.491, 6.564], [7.28, 3.714, 11.889], [0.278, 0.039, 5.688], [2.464, 6.873, 5.954], [5.909, 8.045, 11.756], [0.528, 1.597, 7.877], [0.137, 7.166, 10.845], [1.073, 1.298, 6.347], [4.586, 3.194, 13.069], [4.291, 2.809, 18.684], [3.314, 5.13, 20.641], [2.452, 8.728, 24.222], [0.981, 8.731, 22.828], [8.747, 9.691, 18.142], [8.952, 8.74, 22.621], [2.454, 1.726, 24.221], [2.328, 8.703, 20.596], [10.149, 0.263, 20.98], [0.709, 8.828, 19.584], [1.306, 10.48, 24.642], [2.955, 6.663, 17.256], [2.453, 5.224, 24.219], [10.369, 3.478, 23.106], [2.294, 3.37, 20.492], [7.706, 5.23, 24.206], [3.751, 6.977, 24.591], [5.116, 6.979, 23.116], [4.064, 1.587, 20.414], [3.749, 10.478, 24.596], [2.746, 9.028, 16.933], [0.724, 6.008, 16.152], [7.613, 4.872, 19.971], [8.952, 1.729, 22.624], [6.279, 1.632, 14.982], [0.984, 5.227, 22.823], [5.113, 10.479, 23.118], [6.102, 3.901, 19.282], [9.951, 7.005, 21.024], [2.308, 0.569, 20.518], [5.04, 10.462, 21.014], [3.698, 8.733, 22.636], [8.523, 6.591, 16.934], [0.239, 8.476, 16.738], [7.452, 1.577, 17.311], [5.163, 7.011, 21.069], [6.228, 8.73, 22.822], [5.117, 3.478, 23.115], [7.206, 3.292, 15.875], [10.09, 3.298, 20.964], [6.23, 1.727, 22.829], [5.571, 6.789, 16.767], [10.371, 6.979, 23.104], [9.302, 8.806, 20.238], [9.003, 6.982, 24.574], [6.56, 10.477, 24.64], [7.705, 8.73, 24.207], [8.956, 5.231, 22.621], [9.444, 5.182, 20.368], [1.306, 3.479, 24.642], [9.001, 10.482, 24.584], [3.702, 1.726, 22.635], [9.558, 1.678, 18.945], [8.621, 0.09, 14.349], [7.617, 10.067, 20.678], [7.707, 1.728, 24.211], [10.368, 10.482, 23.108], [3.75, 3.474, 24.591], [5.934, 8.649, 20.232], [0.928, 1.942, 19.98], [6.23, 5.23, 22.821], [6.561, 3.482, 24.637], [1.308, 6.976, 24.637], [4.862, 3.574, 21.017], [9.0, 3.48, 24.577], [7.464, 8.194, 17.206], [3.702, 5.225, 22.635], [8.316, 1.375, 20.677], [0.984, 1.73, 22.826], [6.562, 6.981, 24.635], [5.891, 9.018, 18.241], [4.147, 9.578, 17.684], [5.066, 10.068, 16.196], [5.974, 4.26, 12.905], [6.668, 2.111, 19.905], [2.837, 1.582, 11.95], [6.171, 4.124, 17.294], [9.053, 3.943, 16.216], [4.342, 5.792, 17.289], [3.737, 1.773, 15.935], [4.54, 5.416, 19.015], [3.388, 4.227, 16.726], [10.244, 5.061, 18.593], [0.249, 7.574, 12.406], [8.898, 0.819, 17.515], [1.667, 8.06, 14.532], [9.76, 5.372, 16.933], [3.842, 0.544, 18.416], [10.247, 9.778, 13.647], [6.24, 9.715, 11.577], [7.79, 9.257, 15.581], [2.232, 6.724, 20.747], [4.146, 0.272, 13.887], [1.686, 2.279, 18.044], [1.47, 7.651, 16.23], [3.22, 2.649, 17.343], [7.709, 7.774, 19.49], [6.595, 4.545, 14.477]]}, "structure_after_r2SCAN": {"cell_angstrom": [10.5, 10.5, 30.0], "elements": "O O Si O Si O Si O O O O Si O Si O O Si O O O O O O Si O O O O Si O O O Si Si Si O O Si O O Si O Si O O Si Si O O Si O Si Si O Si Si O O O O O O O O O O O Si O O Si Si O O Hf Hf O O O Hf Hf O O O O Hf Hf O Hf O Hf Hf O O O O O O O Hf Hf O O O O O O O O O Hf Hf O O O Hf Hf O O Hf O Hf O O O O Hf O Hf Hf O Hf Hf O O O O O Hf O Hf O O O V O Ge O O O O V O O O O O V O Ge O O V O O O O V V O O", "tags": "000011001110110101010000001100001000010110110011101011110100011001001010111221221112122122212111212211112111122112121222212221112221122212121221111111111111111111111111111", "positions_angstrom": [[2.664, 7.051, 7.574], [5.564, 3.476, 8.046], [6.219, 0.589, 7.076], [2.446, 10.055, 8.986], [3.466, 3.145, 11.884], [7.214, 10.134, 10.265], [6.163, 3.412, 6.545], [1.375, 8.033, 5.542], [9.413, 1.185, 15.993], [6.684, 6.379, 10.014], [9.8, 10.48, 9.489], [8.824, 4.387, 7.363], [5.171, 5.678, 12.099], [3.287, 0.268, 12.531], [7.292, 1.156, 8.188], [0.739, 5.747, 10.738], [5.41, 6.345, 6.052], [4.139, 7.006, 9.982], [6.736, 7.254, 5.742], [2.031, 9.743, 12.56], [0.376, 8.959, 7.793], [8.032, 5.595, 8.043], [9.531, 3.603, 8.604], [0.558, 3.048, 8.626], [3.46, 4.846, 8.624], [6.916, 9.828, 6.341], [6.892, 10.23, 12.986], [3.636, 9.096, 19.435], [0.179, 8.973, 6.195], [4.008, 6.889, 5.358], [3.392, 2.081, 8.646], [5.607, 4.732, 5.728], [0.822, 4.221, 11.29], [7.649, 8.38, 6.533], [3.836, 6.4, 8.501], [9.908, 4.815, 6.223], [5.872, 1.86, 6.079], [0.791, 8.941, 13.298], [5.21, 6.528, 7.65], [0.925, 8.423, 10.187], [8.556, 2.831, 11.929], [7.77, 8.082, 8.144], [5.437, 6.741, 10.943], [9.15, 7.096, 10.147], [9.162, 8.438, 5.896], [3.307, 0.58, 8.024], [7.942, 6.799, 9.117], [8.534, 1.958, 13.266], [9.915, 3.763, 11.931], [0.934, 4.253, 6.117], [2.201, 4.144, 12.139], [4.21, 3.451, 8.91], [8.271, 0.691, 9.533], [4.511, 10.327, 11.488], [0.768, 9.648, 9.163], [4.783, 1.06, 15.24], [0.987, 2.714, 5.496], [4.346, 3.41, 10.53], [1.383, 4.032, 7.647], [1.86, 5.415, 5.484], [4.829, 0.07, 7.772], [1.117, 3.127, 10.101], [8.475, 1.921, 10.558], [2.594, 0.757, 6.568], [7.766, 3.491, 6.564], [7.249, 3.801, 11.824], [0.278, 0.039, 5.688], [2.464, 6.873, 5.954], [5.912, 8.085, 11.738], [0.528, 1.597, 7.877], [0.094, 7.227, 10.886], [1.073, 1.298, 6.347], [4.579, 3.246, 13.056], [4.15, 3.216, 18.747], [3.179, 5.589, 20.675], [2.242, 9.14, 24.272], [0.771, 9.143, 22.878], [8.586, 9.995, 18.219], [8.742, 9.151, 22.671], [2.243, 2.138, 24.271], [2.116, 9.132, 20.671], [9.964, 0.651, 21.042], [0.518, 9.241, 19.645], [1.096, 10.891, 24.692], [2.846, 7.018, 17.247], [2.242, 5.636, 24.269], [10.159, 3.889, 23.156], [2.124, 3.827, 20.496], [7.496, 5.641, 24.256], [3.54, 7.388, 24.642], [4.905, 7.39, 23.166], [3.879, 2.015, 20.464], [3.539, 10.889, 24.647], [2.51, 9.407, 17.014], [0.57, 6.316, 16.273], [7.426, 5.333, 20.007], [8.742, 2.14, 22.674], [6.214, 1.791, 15.018], [0.774, 5.638, 22.873], [4.903, 10.89, 23.168], [5.964, 4.294, 19.315], [9.762, 7.406, 21.072], [2.115, 1.026, 20.524], [4.834, 10.879, 21.06], [3.488, 9.144, 22.686], [8.392, 6.899, 17.086], [0.027, 8.789, 16.782], [7.285, 1.827, 17.393], [4.925, 7.406, 21.11], [6.018, 9.141, 22.872], [4.906, 3.889, 23.166], [7.12, 3.501, 15.951], [9.872, 3.673, 21.007], [6.02, 2.138, 22.879], [5.494, 7.103, 16.796], [10.161, 7.39, 23.154], [9.105, 9.203, 20.303], [8.793, 7.393, 24.624], [6.35, 10.888, 24.69], [7.495, 9.141, 24.258], [8.746, 5.642, 22.671], [9.25, 5.581, 20.441], [1.095, 3.89, 24.692], [8.791, 10.893, 24.634], [3.492, 2.137, 22.685], [9.429, 2.01, 18.943], [8.466, 0.262, 14.408], [7.429, 10.486, 20.728], [7.497, 2.139, 24.262], [10.157, 10.893, 23.159], [3.54, 3.886, 24.642], [5.734, 9.057, 20.299], [0.774, 2.41, 19.968], [6.02, 5.641, 22.872], [6.351, 3.894, 24.687], [1.098, 7.387, 24.687], [4.698, 3.994, 21.06], [8.79, 3.892, 24.627], [7.228, 8.449, 17.295], [3.492, 5.636, 22.685], [8.183, 1.777, 20.711], [0.774, 2.141, 22.877], [6.352, 7.392, 24.685], [5.685, 9.38, 18.317], [3.927, 9.948, 17.75], [4.877, 10.306, 16.25], [5.962, 4.318, 12.882], [6.55, 2.535, 19.948], [2.792, 1.67, 11.921], [6.105, 4.4, 17.324], [8.934, 4.233, 16.297], [4.211, 6.125, 17.291], [3.688, 2.088, 15.939], [4.403, 5.801, 19.014], [3.364, 4.543, 16.737], [10.097, 5.328, 18.692], [0.158, 7.701, 12.432], [8.748, 1.09, 17.558], [1.501, 8.292, 14.608], [9.608, 5.665, 17.038], [3.671, 0.986, 18.392], [10.05, 9.899, 13.655], [6.157, 9.772, 11.607], [7.627, 9.489, 15.677], [2.061, 7.153, 20.799], [4.028, 0.456, 13.934], [1.581, 2.68, 18.038], [1.281, 7.97, 16.321], [3.143, 2.948, 17.366], [7.491, 8.16, 19.58], [6.571, 4.65, 14.444]]}, "run_times": ["melt and quench of 2 cells with the learned potential PET-MAD, 64 runs (171 atoms): 2,425 to 5,981 s each on 4 vCPUs (AMD EPYC, Intel Xeon).", "r²SCAN relaxation, 128 runs (171 atoms): 120 to 1,253 s each on 16 vCPUs (AMD EPYC, Intel Xeon).", "HSE06 single point, 4 runs (171 atoms): 640 to 1,909 s each on 16 vCPUs (AMD EPYC, Intel Xeon)."]}